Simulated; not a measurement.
{"formula": "Sc3Ru3GeP2", "space_group": "P-62m", "property": "surface energy and work function", "of": {"face": "(1 0 -1 0)", "termination": "Sc, with P at 0.47 Å beneath it as cut"}, "method": {"name": "r²SCAN on a slab", "program": "dft", "known_error": "In our r²SCAN tests, work functions were 0.2 eV too low on average and up to 0.7 (37 faces of 16 crystals), and five elements' mean surface energies within 21% of measurement; compounds' are untested."}, "notes": ["The surface stress is rough: in our test on one face of a metal, it went from 0.8 to 1.9 N/m with the mesh and the thickness.", "The cut breaks 16.5 Sc–P (2.70 Å), 16.5 Sc–Ru (2.86 Å), 16.5 Sc–Sc (3.44 Å) and 8.3 Ru–P (2.51 Å) bonds per nm², for the two new faces together.", "The slab is bare and stoichiometric. A learned potential (PET-OMat) chose its cut and starting positions, from which r²SCAN relaxed it. A reconstruction may have been missed, and no other thickness was tried."], "caution": "Some of these results are doubtful; see the notes after them.", "values": {"surface_energy_J_per_m2": 2.22, "work_function_eV": 3.38, "tensile_surface_stress_averaged_over_directions_N_per_m": 1.8, "outer_atoms_move_out_from_slab_middle_A": {"Sc": -0.15}}, "structure": {"cell": {"a": 6.602, "c": 3.665}, "sites": [["Sc", "3f", 0.4151, 0, 0], ["Ru", "3g", 0.7476, 0, 0.5], ["Ge", "1a", 0, 0, 0], ["P", "2d", "1/3", "2/3", 0.5]], "relaxed_in": "r²SCAN", "starting_structure": "a calculated one from the Open Quantum Materials Database", "slab": {"atoms": 27, "thickness_A": 17.2, "surface_cell": {"a": 3.67, "b": 6.6, "gamma": 90.0}}}, "ground_state": {"method": "r²SCAN", "program": "dft", "energy_above_hull_meV_per_atom": 0, "magnetic_order": "none"}, "notes_on_the_results": {"notes": ["The final run, on a finer mesh than the relaxation's, leaves forces of up to 0.11 eV/Å, so the moves are rough."]}, "run_times": {"this_property": ["The learned potential PET-OMat, first guess at the structure, which DFT may not use (9 atoms): 12 s on 4 vCPUs (AMD EPYC).", "The learned potential PET-OMat, screening and relaxations of candidate slabs, 3 runs (at most 112 atoms): from 30 s (1 face) to 2.9 min (11 faces) on 16 vCPUs, summing to 4.4 min.", "r²SCAN relaxation in a fixed cell, 3 runs (cell with vacuum): from 17 s (27 atoms, 36 k-points, 5 steps) to 2.8 min (45 atoms, 25 k-points, 7 steps) on 16 vCPUs, summing to 4.1 min.", "r²SCAN single point, 3 runs (cell with vacuum): from 18 s (27 atoms, 81 k-points) to 2.0 min (45 atoms, 64 k-points) on 16 vCPUs, summing to 3.9 min.", "r²SCAN single point, 3 runs (9 atoms): from 37 s (1,458 k-points) to 2.4 min (1,728 k-points) on 4 vCPUs (Intel Xeon), summing to 5.0 min.", "Together these used 3.7 vCPU-hours.", "These runs were for 3 cuts of its faces together."]}}